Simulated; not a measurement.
{"material": "amorphous Ta₈₂Al₁₈ oxide", "family": "optical oxide films and glasses", "design": {"base": "Ta", "second": "Al", "second_percent": 18, "third": null, "third_percent": 0, "fourth": null, "fourth_percent": 0}, "nominal_atomic_percent": {"Al": 5.42, "O": 69.88, "Ta": 24.7}, "method": "One cell of this glass, which learned potentials quenched from the melt and DFT then relaxed. One cell's values scatter about the glass's. Springs kept the hot anions from pairing. So fast a quench leaves more disorder than a real glass has, and the composition may really crystallise or unmix. VASP then calculated the cells in r²SCAN+rVV10 at one k-point, without spin. A cell counts as relaxed if no force is over 0.15 eV/Å. A learned potential proposes how the ions follow a strain or a field, and directions in which it slides are pinned. That can leave one cell's modulus a fifth too high. The moduli are Voigt's averages, an upper bound. Neighbours are counted within 1.32 times the cation's usual distance to its three nearest anions, and their means are over the cations. The mean bond length averages each kind of bond's median. The formation energy is from the elements' crystals and molecules, whose runs had their own cutoff and k-meshes, with no correction. The electrons' responses are plain r²SCAN's. The spectrum is of independent electrons on a finer mesh, with the empty bands raised by HSE06's shift. Tauc's line is fitted where α is 30,000 to 200,000 per cm, and no gap is given where it ends well below the cells' lowest transitions. The index is at 633 nm, from ε∞ in a finite field, with that spectrum's dispersion.", "check_against_measurements": {"summary": "Against measurements on dense films and bulk glasses of oxides and oxynitrides, this method's mean error, and its root-mean-square error in a change, were: density 1% low and 5% (45 cases); Young's modulus 18% low and 21% (29 cases); index 1% high and 3% (34 cases); dielectric constant κ 3% low and 37% (76 cases); Tauc gap 13% low and 23% (31 cases, and 1 with no value). Over amorphous materials of all sorts, they were 1% high and 2% for 50 bond lengths, and 1% high and 13% for 53 coordination numbers. No formation energy or thermal conductivity was compared.", "properties": {"density": {"bar": "met", "least_change_taken_as_resolved": "12%"}, "Young's modulus": {"bar": "missed, with an error in a change of 21% (23% among films), against a bar of 11% and 64% for predicting no change", "least_change_taken_as_resolved": "26%"}, "refractive index": {"bar": "missed, with an error in a change of 4.1% among films, against a bar of 3.5% and 19% for predicting no change", "least_change_taken_as_resolved": "7%"}, "dielectric constant κ": {"bar": "missed, with an error in a change of 37% (45% among films), against a bar of 15% and 90% for predicting no change", "least_change_taken_as_resolved": "57%"}, "Tauc gap": {"bar": "missed, with an error in a change of 23%, against a bar of 9% and 39% for predicting no change", "least_change_taken_as_resolved": "26%"}, "mean bond length": {"bar": "missed, with an error in a change of 2.7% among films, against a bar of 2% and 22% for predicting no change", "least_change_taken_as_resolved": "4%"}, "mean coordination number": {"bar": "missed, with an error in a change of 13% (15% among films), against a bar of 10% and 69% for predicting no change", "least_change_taken_as_resolved": "17%"}}}, "atoms_in_the_cell": {"Al": 6, "O": 69, "Ta": 24}, "density_g_per_cm3": 6.899, "youngs_modulus_gpa": 97.149, "mean_coordination": 5.5, "mean_bond_length_angstrom": 1.935, "formation_energy_ev_per_atom": -3.047, "static_dielectric_constant": 14.314, "refractive_index": 2.002, "tauc_gap_ev": 4.692, "bulk_modulus_gpa": 70.506, "shear_modulus_gpa": 38.237, "electronic_dielectric_constant": 3.862, "hse06_gap_between_levels_at_gamma_ev": 4.675, "failures": [], "structure_from_the_learned_potential": {"cubic_cell_side_angstrom": 11.19, "positions_angstrom": {"Al": [[3.51, 9.988, 7.194], [9.956, 8.525, 2.442], [4.738, 7.908, 2.967], [5.103, 2.847, 7.707], [0.916, 9.634, 5.514], [0.813, 2.192, 9.981]], "O": [[10.804, 5.534, 8.556], [7.379, 0.407, 9.293], [9.245, 2.976, 7.794], [0.914, 6.856, 10.27], [1.559, 9.848, 11.159], [2.233, 9.757, 4.175], [1.216, 5.165, 1.396], [7.618, 3.969, 4.851], [5.166, 7.384, 8.324], [10.358, 7.052, 3.385], [1.136, 7.593, 5.368], [6.082, 1.502, 7.187], [4.728, 1.662, 0.876], [10.818, 9.524, 9.076], [4.643, 10.269, 10.902], [7.639, 9.034, 7.558], [3.094, 9.331, 8.897], [9.018, 0.084, 7.547], [0.697, 0.325, 4.928], [6.07, 5.947, 3.812], [0.551, 3.071, 6.096], [4.583, 2.773, 9.356], [7.239, 6.535, 6.627], [5.18, 10.153, 8.008], [9.261, 3.54, 2.05], [3.71, 7.438, 10.76], [3.718, 4.364, 1.572], [4.611, 6.587, 1.751], [11.081, 3.305, 11.054], [3.525, 7.225, 4.001], [0.18, 9.562, 2.523], [10.406, 9.246, 6.095], [4.769, 3.831, 4.018], [3.654, 3.04, 6.724], [6.016, 8.759, 3.743], [7.0, 10.636, 5.574], [8.674, 9.424, 3.218], [2.905, 4.969, 10.374], [4.83, 0.203, 3.548], [7.271, 5.705, 9.468], [4.372, 5.543, 5.91], [6.131, 4.13, 7.159], [2.49, 2.23, 4.297], [6.611, 8.404, 10.052], [8.101, 2.961, 10.427], [0.507, 2.134, 2.468], [9.136, 7.693, 8.918], [6.483, 10.575, 1.78], [2.286, 6.137, 7.647], [10.259, 5.398, 6.003], [3.778, 8.496, 6.357], [6.619, 3.266, 2.355], [3.608, 0.113, 6.003], [7.622, 1.029, 3.47], [10.369, 1.214, 9.847], [1.982, 5.221, 5.01], [7.247, 5.637, 1.46], [1.571, 0.767, 9.142], [2.695, 0.131, 2.128], [2.274, 2.4, 10.985], [9.886, 8.116, 0.689], [1.998, 7.599, 1.699], [5.689, 4.291, 0.099], [1.61, 9.978, 7.157], [1.0, 3.531, 8.629], [9.421, 5.538, 11.027], [0.057, 4.352, 3.671], [9.699, 2.182, 4.504], [3.957, 9.217, 2.026]], "Ta": [[11.139, 3.727, 1.641], [10.177, 7.074, 10.404], [4.73, 11.024, 1.462], [0.116, 6.011, 4.565], [6.743, 11.008, 7.415], [3.977, 3.073, 11.077], [9.517, 9.48, 7.667], [4.723, 8.67, 9.846], [7.53, 4.718, 11.036], [5.586, 4.863, 2.308], [10.678, 4.035, 7.32], [1.901, 9.529, 1.854], [7.1, 10.274, 3.655], [3.037, 6.979, 5.73], [8.742, 1.674, 9.2], [2.873, 6.123, 0.884], [0.322, 2.067, 4.42], [1.411, 10.172, 9.256], [1.534, 5.418, 9.103], [3.104, 0.286, 4.248], [3.311, 3.817, 5.12], [8.111, 2.79, 3.44], [6.363, 5.21, 5.666], [7.006, 7.316, 8.456]]}}, "structure_relaxed_by_dft": {"cubic_cell_side_angstrom": 11.052, "positions_angstrom": {"Al": [[3.439, 9.791, 7.068], [9.697, 8.429, 2.365], [4.565, 7.869, 3.039], [5.021, 2.793, 7.592], [0.855, 9.485, 5.334], [0.989, 2.174, 9.748]], "O": [[10.45, 5.228, 8.636], [7.296, 0.363, 9.269], [9.022, 2.84, 7.597], [0.691, 6.701, 10.193], [1.504, 9.805, 10.994], [2.207, 9.562, 4.053], [1.305, 5.163, 1.581], [7.615, 4.046, 4.704], [5.244, 7.056, 8.398], [10.101, 6.973, 3.328], [1.052, 7.463, 5.268], [5.924, 1.406, 7.125], [4.817, 1.715, 0.897], [10.625, 9.625, 8.892], [4.537, 10.171, 10.711], [7.506, 8.873, 7.571], [2.987, 9.08, 8.74], [8.853, 0.089, 7.444], [0.78, 0.338, 4.666], [5.901, 6.068, 3.941], [0.301, 2.927, 5.825], [4.665, 2.87, 9.257], [7.301, 6.4, 6.712], [5.079, 9.906, 7.965], [9.0, 3.325, 1.764], [3.637, 7.39, 10.643], [3.758, 4.375, 1.621], [4.651, 6.623, 1.75], [0.355, 3.611, 10.668], [3.359, 7.009, 3.948], [0.066, 9.456, 2.455], [10.21, 9.159, 5.851], [4.893, 3.771, 3.979], [3.57, 2.917, 6.603], [5.8, 8.715, 3.866], [6.989, 10.482, 5.583], [8.464, 9.363, 3.171], [2.85, 4.935, 10.307], [4.755, 0.163, 3.497], [7.873, 5.888, 9.916], [4.287, 5.417, 5.907], [6.109, 4.017, 7.046], [2.469, 2.248, 4.124], [6.596, 8.392, 9.997], [8.044, 2.944, 10.235], [0.464, 2.236, 2.148], [9.211, 7.596, 8.653], [6.415, 10.443, 1.728], [2.049, 6.041, 7.59], [10.107, 5.362, 5.953], [3.795, 8.288, 6.271], [6.639, 3.339, 2.031], [3.559, 0.084, 5.925], [7.09, 1.17, 3.591], [10.38, 1.336, 9.764], [1.88, 5.035, 4.917], [7.288, 5.744, 1.78], [1.709, 0.774, 8.866], [2.635, 0.204, 2.075], [2.439, 2.296, 10.786], [9.561, 7.956, 0.625], [1.925, 7.559, 1.654], [5.761, 4.503, 0.111], [1.567, 9.785, 6.963], [1.046, 3.416, 8.284], [9.627, 5.234, 0.458], [10.878, 4.245, 3.526], [9.53, 1.853, 4.057], [3.869, 9.135, 1.996]], "Ta": [[10.955, 3.917, 1.404], [9.811, 6.747, 10.318], [4.668, 10.923, 1.4], [0.037, 5.91, 4.451], [6.67, 10.825, 7.421], [4.058, 3.136, 10.975], [9.401, 9.326, 7.486], [4.699, 8.569, 9.66], [7.669, 4.438, 0.447], [5.566, 4.963, 2.395], [10.475, 3.904, 7.184], [1.812, 9.464, 1.821], [6.887, 10.191, 3.667], [2.909, 6.819, 5.726], [8.69, 1.618, 9.095], [2.914, 6.125, 0.902], [0.308, 2.066, 4.08], [1.385, 10.066, 9.095], [1.375, 5.243, 9.088], [3.014, 0.286, 4.18], [3.341, 3.767, 5.017], [7.956, 2.731, 3.384], [6.352, 5.21, 5.664], [7.104, 7.155, 8.587]]}}, "run_times": ["melt and quench on the learned potential PET-MAD-S 1.6 (with VASP's single points, to correct its pressure), 5 runs (99 to 100 atoms): 6,946 to 9,806 s each on 4 vCPUs (AMD EPYC).", "r²SCAN+rVV10 relaxation in VASP, 6 runs (99 to 100 atoms): 428 to 1,641 s each on 16 vCPUs (AMD EPYC, Intel Xeon).", "r²SCAN response to a field in VASP, 4 runs (99 to 100 atoms): 1,171 to 2,159 s each on 16 vCPUs (AMD EPYC, Intel Xeon).", "r²SCAN+rVV10 force constants in VASP, 4 runs (99 to 100 atoms): 468 to 894 s each on 16 vCPUs (AMD EPYC, Intel Xeon).", "r²SCAN+rVV10 elastic constants in VASP, 6 runs (99 to 100 atoms): 626 to 1,293 s each on 16 vCPUs (AMD EPYC, Intel Xeon).", "HSE06 levels in VASP, 4 runs (99 to 100 atoms): 209 to 467 s each on 16 vCPUs (AMD EPYC).", "r²SCAN optical spectrum in VASP, 4 runs (99 to 100 atoms): 417 to 936 s each on 16 vCPUs (AMD EPYC, Intel Xeon).", "melt and quench on the learned potential PET-MAD-S 1.6 (99 atoms): 3,576 s on 4 vCPUs (Intel Xeon)."]}